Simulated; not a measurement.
{"formula": "KAu", "space_group": "Pm-3m", "property": "Mössbauer parameters", "of": {"nucleus": "197Au"}, "method": {"name": "r²SCAN", "program": "dft", "known_error": "In our tests on ten salts, and no alloy, its splittings missed the measured ones by 0.4 mm/s on average, and by as much where they were small."}, "notes": ["The parameters are for atoms at rest. They are calculated with harder PAW data than usual. Velocities are for the γ ray of 77.3 keV.", "The line was fitted to shifts from −1.47 to +2.45 mm/s, so one outside that range may be further off.", "The values leave out spin–orbit coupling."], "caution": "The crystal's structure or ground state is in some doubt; see the notes after the results.", "values": {"sites": {"Au": {"isomer_shift_mm_per_s": null, "quadrupole_splitting_mm_per_s": 0}}}, "structure": {"cell": {"a": 3.925}, "sites": [["K", "1a", 0, 0, 0], ["Au", "1b", 0.5, 0.5, 0.5]], "relaxed_in": "r²SCAN", "starting_structure": "a calculated one, made by putting other elements into a structure from the Materials Project or the Crystallography Open Database and relaxing it with the learned potential PET-OMat"}, "ground_state": {"method": "r²SCAN", "program": "dft", "energy_above_hull_meV_per_atom": 32, "magnetic_order": "none"}, "notes_on_the_results": {"notes": ["At Au the isomer shift comes out as +8.07 mm/s.", "By Löwdin's projections, Au's d orbitals hold 9.94 electrons. These counts move charge from anions to cations, so they compare only between sites with like neighbours, and to about 0.03 electron.", "The isomer shift is against a source in Pt, from the density at the nucleus by a straight line that is fitted to the measured shifts of 12 sites. It misses those by nearly a fifth of their range, so the shift isn't given as a value.", "The remaining notes are on the crystal's structure and ground state.", "The crystal lies 32 meV per atom above another structure of this formula, one from Alexandria in space group Cmcm.", "The ground state's bands, in r²SCAN, touch or overlap only slightly, and that functional can close a real gap."]}, "run_times": {"this_property": ["r²SCAN single point with electric field gradients, 2 runs (2 atoms, 800 eV cutoff): 24 s (6,912 k-points) and 48 s (16,000 k-points) on 4 vCPUs (Intel Xeon).", "r²SCAN single point (2 atoms, 3,456 k-points): 10 s on 4 vCPUs (Intel Xeon).", "Together these used 5.5 vCPU-minutes."]}}